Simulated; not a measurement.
{"formula": "Mg4In2Ga", "space_group": "Cmcm", "property": "optical response and colour of a metal", "method": {"name": "r²SCAN", "program": "dft", "known_error": "In our tests on 21 metals, its reflectance near 633 nm missed the measured one by 4 percentage points in the median, but by 19 to 28 in copper, TiN and AuAl₂, and in an earlier test by 38 in VN."}, "notes": ["The spectrum is that of independent particles, without local fields or spin–orbit coupling. The free electrons' damping isn't calculated, but taken as 0.1 eV. The transitions between bands are smeared by 0.1 eV, and their lifetimes, which would smooth peaks and dips, are left out.", "A reflectance is a flat surface's at normal incidence, and the colour is that of its mirror reflection in daylight. They and ε are means over polarisations. The film is free-standing and has that mean ε, and the sunlight is AM1.5G. The sphere is far smaller than the wavelength, and a value for a range is a mean over photon energy.", "The lowest plasmon is taken as the first energy at which ε₁ rises through zero with an ε₂ under 2, or under 5 if that zero is sharp. The strongest peak of energy loss can lie far higher. Over 8 eV ε₁ often grazes zero, so the plasmon can be many eV wide, and another zero could have counted. Its energy hasn't been tested against measurement."], "caution": "The crystal's structure or ground state is in some doubt; see the notes after the results.", "values": {"unscreened_plasma_energy_of_free_electrons_eV": 5.63, "least_unscreened_plasma_energy_over_polarisations_eV": 5.27, "polarisation_of_plasmon_and_onset": "along c", "lowest_plasmon_eV": 11.79, "interband_onset_eV": null, "reflectance_percent": {"450 nm": 80, "550 nm": 77, "633 nm": 77, "650 nm": 77}, "permittivity_at_633_nm": {"ε1": -25, "ε2": 28}, "interband_ε2": {"0.5 eV": 111, "0.75 eV": 78, "1 eV": 61, "1.25 eV": 41, "1.5 eV": 41, "2 eV": 26, "3 eV": 9.2, "5 eV": 1.5}, "plasmonic_quality_−ε1/ε2_at_633_nm": 0.92, "colour_CIELAB": {"L*": 91, "a*": 0, "b*": -2, "C*": 2}, "sunlight_absorbed_by_an_opaque_piece_percent": 22, "daylight_through_a_10_nm_film_percent": 14, "width_of_hyperbolic_range_eV": 0.0, "absorption_of_a_small_sphere_in_water_um2_per_um3": {"400 to 700 nm": 7.4, "700 to 1350 nm": 2.6}, "mean_interband_ε2_from_800_to_2500_nm": 62}, "structure": {"cell": {"a": 4.524, "b": 9.15, "c": 15.25}, "sites": [["Mg", "4a", 0, 0, 0], ["Mg", "4c", 0, 0.3162, 0.25], ["Mg", "8f", 0, 0.3825, 0.6465], ["In", "8f", 0, 0.3082, 0.0593], ["Ga", "4c", 0, 0.0046, 0.25]], "relaxed_in": "r²SCAN", "starting_structure": "a calculated one from the Alexandria database"}, "ground_state": {"method": "r²SCAN", "program": "dft", "energy_above_hull_meV_per_atom": 86, "magnetic_order": "none"}, "notes_on_the_results": {"notes": ["The free electrons' plasma energy is 5.63 eV (5.5 along a, 5.3 along b and 6.1 along c). The plasmon is given for light polarised along c, where the crystal conducts best. With the transitions between bands, the lowest plasmon lies at 11.79 eV, where that polarisation's ε₁ rises through zero and ε₂, with the free electrons' part, is 0.11.", "For light polarised along c, the ε₂ of the transitions between bands is already over 1 at 0.3 eV, the lowest energy that is looked at, so no onset is given. A clear window, in which it stays under 1 just above the plasmon, is looked for only where the plasmon lies under 5 eV.", "At 633 nm, by axis, ε is −17 + 32i along a, −32 + 25i along b and −27 + 25i along c. Depending on the polarisation, it reflects 71% along a, 82% along b and 79% along c, a contrast of 11 points.", "The absorption of a small sphere of it in water has no strong, clear peak between 0.5 and 5 eV, but rises to 127 μm² per μm³ by 5 eV. The sphere's plasmon needs ε₁ near −3.5 and a small ε₂.", "The remaining notes are on the crystal's structure and ground state.", "The crystal's relaxation moved far from the starting structure."]}, "run_times": {"this_property": ["r²SCAN single point with independent-particle optics (14 atoms, 240 k-points, 120-point k-mesh for the optics, 171 bands, k·p interpolation between the k-points): 83 s on 16 vCPUs (Intel Xeon)."]}}